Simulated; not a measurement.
{"formula": "Be5Te3Se2", "space_group": "I-4m2", "property": "point defect", "of": {"defect": "Se vacancy"}, "method": {"name": "r²SCAN supercell at one k-point, searched from several starting structures in PBEsol, corrected for its size, and set against HSE06's band edges", "program": "VASP 6.6.1, with our DFT code for the band edges and the permittivity, and pydefect 0.10.1 for the correction", "known_error": "Seven anion vacancies' levels were 0.6 eV from measured ones on average; formation energies were 0.5 eV off for Schottky and Frenkel pairs, nearly all in halides, and a like calculation of neutral oxygen vacancies was 0.8 eV off."}, "notes": ["Charges from +2 to 0 were calculated, in a supercell of 90 atoms whose images lie 11.6 Å apart. There, at one mean-value k-point, away from Γ, VASP relaxed seven defect structures with PBEsol, and then, with r²SCAN, the best at each charge that the defect held. A relaxation stops, often at its first step in the second functional, once it is predicted to gain under 4 meV more in the first or 8 meV in the second, and that gain is counted. One that runs out of steps may have up to 50 meV left. The size correction (after Kumagai and Oba) uses a static permittivity of 8.0 to 8.2 by axis.", "The remaining notes are on the crystal's structure and ground state.", "The gap in r²SCAN is typically 20 to 30% too narrow, by our tests.", "With spin–orbit coupling a gap in r²SCAN is usually too narrow, so it needn't be nearer the real one than the gap without."], "caution": "Some of these results are doubtful; see the notes after them.", "values": {"host_band_gap_eV": 2.66, "stable_charges": null, "transition_levels": [{"charges": "+2/+1", "above_valence_band_eV": 1.28, "below_conduction_band_eV": 1.37}, {"charges": "+1/0", "above_valence_band_eV": 1.46, "below_conduction_band_eV": 1.2}], "formation_energy_with_fermi_level_at_valence_band_top_eV": {"+2": 0.75, "+1": 2.03, "0": 3.49}, "formation_energy_with_fermi_level_in_mid_gap_eV": 3.36, "growth_for_these_energies": {"favours_the_defect": "most", "chemical_potentials_from_elements_at_0_K_eV": {"Se": -1.88}, "in_equilibrium_with": ["the phases into which the crystal would decompose, in its place", "elemental Be", "solid BeSe from the Materials Project"]}, "opposite_growth": {"chemical_potentials_from_elements_at_0_K_eV": {"Se": -0.95}, "in_equilibrium_with": ["the phases into which the crystal would decompose, in its place", "elemental Te", "solid BeSe from the Materials Project", "solid BeTe from the Materials Project"], "adds_to_formation_energy_eV": 0.93}, "unpaired_electrons": {"+2": 0, "+1": 1, "0": 0}, "capture_of_a_carrier": {"charge_before": 2, "captures": "electron", "zero_phonon_line_eV": 1.37, "relaxation_energy_eV": 0.38, "mean_phonon_energy_meV": 28, "huang_rhys_factor": 13.4, "classical_barrier_to_nonradiative_capture_eV": 0.65, "emission_peak_if_radiative_eV": 0.99, "emission_width_at_300_K_eV": 0.35}}, "structure": {"cell": {"a": 3.871, "c": 27.197}, "sites": [["Be", "2a", 0, 0, 0], ["Be", "4e", 0, 0, 0.1968], ["Be", "4e", 0, 0, 0.4098], ["Te", "2c", 0, 0.5, 0.25], ["Te", "4f", 0, 0.5, 0.6437], ["Se", "4f", 0, 0.5, 0.0451]], "relaxed_in": "r²SCAN", "starting_structure": "a calculated one, made by putting other elements into a structure from the Materials Project or the Crystallography Open Database and relaxing it with the learned potential PET-OMat"}, "ground_state": {"method": "r²SCAN", "program": "our DFT code", "energy_above_hull_meV_per_atom": 34, "magnetic_order": "none"}, "notes_on_the_results": {"notes": ["Aligned by the mean electrostatic potential, HSE06's valence-band top lies 0.30 eV below r²SCAN's, and its conduction-band bottom 0.03 eV above r²SCAN's, whose gap is 2.33 eV with the supercell's settings. These values leave out spin–orbit coupling, which narrows the ground state's gap by 0.27 eV. Unless it is said below, a deep level stays put while those edges move, so its depth changes by that edge's shift.", "At a charge of +2, its 4 nearest Be (at first 2.29 Å away) move about 0.6 Å outwards. At a charge of +1, with one unpaired electron and 65% of the atoms' spin on four Be, its 4 nearest Be (at first 2.29 Å away) move about 0.35 Å outwards. At a charge of 0, its 4 nearest Be (at first 2.29 Å away) move about 0.05 Å inwards.", "These energies put the crystal 34 meV per atom above its competing phases of other formulas, so it is taken as level with them, which narrows the chemical potentials' range or fixes them.", "At a charge of +2 the defect can capture an electron from the conduction-band bottom, which frees 1.37 eV. The atoms then move, by 2.0 amu^½ Å in mass-weighted distance, and give 0.38 eV to phonons, so the emission peaks at 0.99 eV. Of that relaxation, 0.05 eV is the correction for the cell's size, mostly for the ions' polarisation beyond it. The motion and its forces are only those within the cell. By the forces that set off that motion, the phonons' mean energy is 28 meV, and so the Huang–Rhys factor is 13. That makes the band 0.24 eV wide at half its height in the cold, and 0.35 eV at 300 K. The two states' parabolas cross 0.65 eV up, which is the classical barrier to capture without light. Any error in HSE06's gap passes into these energies. Stiff modes rule the phonons' mean energy, so the Huang–Rhys factor is a lower bound. In our tests in GaN, this method's emission peaks were 0.15 to 0.9 eV too low.", "No run was made at a negative charge, since the search stops where PBEsol shows no level of the defect's own for more electrons, so such a state isn't ruled out.", "A separate search, for the crystal's doping limits, found this defect lower, with a formation energy at the valence-band top of 8.38 eV at a charge of −2. So which charges are stable isn't settled, nor is any level or energy that this undercuts. With the Fermi level at the conduction-band bottom, Te on Se's site and a distant vacancy of Te together cost 0.5 eV less, so there this vacancy may turn into such a pair.", "These numbers aren't settled, and are only for information. The charges that came out stable are +2, +1 and 0.", "The charge +1 is stable by only 0.09 eV, which is within this method's error, so it may not be stable at all. HSE06 often makes so wide a gap too narrow, by a few tenths of an eV or, in the widest, by over 2 eV, so levels may lie further from one edge or both than is given, and one just inside the true gap may be missed. The edges' error also passes into the formation energies of charged states, and of those with a shallow or localised carrier."]}, "run_times": {"this_property": ["Our DFT code, r²SCAN single point (10 atoms, 49 k-points): 9 s on 4 vCPUs (AMD EPYC).", "Our DFT code, HSE06 single point with band energies (10 atoms, 49 k-points, bands at 3 k-points): 67 s on 16 vCPUs (AMD EPYC).", "Our DFT code, r²SCAN single point with band energies (10 atoms, 144 k-points, bands at 4 k-points): 11 s on 4 vCPUs (AMD EPYC).", "Our DFT code, r²SCAN DFPT Γ-point phonons, permittivity and Born charges with their ground state (10 atoms, 81 k-points, further k-points of its own for the field's response): 34 s on 16 vCPUs (AMD EPYC).", "pydefect, finite-size charge corrections, 8 runs: 2 to 3 s each on 4 vCPUs (AMD EPYC), summing to 18 s.", "Its runs, timed or not, include those on the perfect crystal, and any on an element, but not those behind its hull of competing phases."]}}